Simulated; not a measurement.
{"formula": "CrNi2Cu", "space_group": "P4/mmm", "property": "Bader charges", "method": {"name": "r²SCAN, with Bader's analysis of the density", "program": "our DFT code", "known_error": "In our tests on over 100 crystals, our DFT code's and VASP's mean charges of an element differed by 0.01 e in the median, and by about 0.3 e at most, in perchlorates, where our DFT code's match a calculation with all the electrons."}, "notes": ["A Bader charge is not an oxidation state: in a salt it's usually smaller, and in an alloy it also counts how the atoms share the space.", "Our own script averages the atoms' charges, and gives any maximum of the density on a bond between two like atoms of a non-metal or metalloid to those atoms.", "Electrons between the atoms, as in an electride, count as an atom's unless the density has a maximum there.", "The remaining notes are on the crystal's structure and ground state.", "r²SCAN puts the magnetic metals Cr, Fe and Co too low in energy beside many of their compounds, so one that has been made can seem unstable, most of all where that element is among its competing phases.", "r²SCAN can give a metal moments that are too large, or that the real one lacks, and can choose the wrong order."], "structure": {"cell": {"a": 2.527, "c": 7.029}, "sites": [["Cr", "1a", 0, 0, 0], ["Ni", "2h", 0.5, 0.5, 0.2534], ["Cu", "1b", 0, 0, 0.5]], "relaxed_in": "r²SCAN", "starting_structure": "a calculated one from the Alexandria database"}, "values": {"mean_charges_e": {"Cr": 0.65, "Ni": -0.32, "Cu": 0.0}, "mean_basin_volumes_Å3": {"Cr": 10.2, "Ni": 11.8, "Cu": 11.0}}, "ground_state": {"method": "r²SCAN", "program": "our DFT code", "energy_above_hull_meV_per_atom": 23, "magnetic_order": "antiferromagnetic"}, "run_times": {"this_property": ["Our DFT code, r²SCAN single point with Bader charges (8 atoms, 1,125 k-points, spin-polarised): 80 s on 4 vCPUs (AMD EPYC)."]}}